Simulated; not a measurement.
{"formula": "La2O3", "space_group": "Ia-3", "property": "a dopant's or impurity's charge states, levels and formation energy", "of": {"defect": "Pb on La's site", "site": ["La", "8a", 0, 0, 0]}, "series": ["Guests on La's site in La2O3 (Ia-3)", "Pb on La's site in different crystals"], "results": {"r²SCAN": {"method": {"name": "r²SCAN supercell at one k-point, searched from several starting structures in PBEsol, corrected for its size, and set against HSE06's band edges, with the energies of the states that are stable or nearly so from a larger supercell of 160 atoms", "program": "VASP 6.6.1 for the supercells and the alignment of the band edges, and our DFT code for the host's permittivities, gap in HSE06 and competing phases, with our own scripts for the search, the relaxations and the size correction", "known_error": "As it's run here, 16 levels of single donors were 0.12 eV from measured ones on average, or 39% of their mean depth. It gave no value for 4 more, which may be the harder ones. The tests of the method as it's run here weren't blind: the calculation, and our rules for which values count, were refined after results on those cases had been seen, though nothing was fitted to them. With earlier builds and no larger supercell, a blind test missed our pass mark on 20 donors, whose depths were 0.15 eV from measured ones on average (75% of the mean depth). Formation energies were checked only for 8 interstitial 3d metals in Si, and were 0.43 eV (16%) from measured ones on average, and mostly too low.", "formation_energies": "They are VASP's, all lowered by 0.04 eV, which is our DFT code's difference from it on single points at a charge of −1, each with its own elements. That is because VASP's PAW files here are lighter."}, "values": {"host_band_gap_in_HSE06_eV": 4.92, "stable_charges": [1, -1, -2, -3], "transition_levels": [{"charges": "+1/-1", "above_valence_band_eV": 2.02, "below_conduction_band_eV": 2.9}, {"charges": "-1/-2", "above_valence_band_eV": 4.49, "below_conduction_band_eV": 0.43}, {"charges": "-2/-3", "above_valence_band_eV": 4.6, "below_conduction_band_eV": 0.33}], "formation_energy_with_fermi_level_at_valence_band_top_eV": {"+1": -1.08, "0": 1.21, "-1": 2.96, "-2": 7.46, "-3": 12.05}, "formation_energy_with_fermi_level_in_mid_gap_eV": 0.5, "growth_for_these_energies": {"favours_the_defect": "most", "chemical_potentials_from_elements_at_0_K_eV": {"Pb": -1.49, "La": -7.53}, "in_equilibrium_with": ["O₂ gas at 1000 K and 1 bar", "solid Pb₄La₂O₇"]}, "unpaired_electrons": {"+1": 0, "-1": 0, "-2": 1, "-3": 0}, "capture_of_a_carrier": {"charge_before": 1, "captures": "electron", "zero_phonon_line_eV": 2.63, "relaxation_energy_eV": 1.26, "mean_phonon_energy_meV": 52, "huang_rhys_factor": 24.3, "classical_barrier_to_nonradiative_capture_eV": 0.38, "emission_peak_if_radiative_eV": 1.38, "emission_width_at_300_K_eV": 0.69}}, "bader_charges": {"method": "Bader's partition of r²SCAN's density in our DFT code, on VASP's structures and spins, in units of e. They are usually much smaller than formal charges.", "by_the_cell's_charge": {"+1": {"guest": 2.04, "atom_that_it_replaces": 2.11, "nearest_neighbours": [{"element": "O", "count": 6, "mean_charge": -1.3, "in_the_perfect_crystal": -1.4}]}, "−1": {"guest": 1.3, "atom_that_it_replaces": 2.11, "nearest_neighbours": [{"element": "O", "count": 6, "mean_charge": -1.37, "in_the_perfect_crystal": -1.4}]}, "−2": {"guest": 0.77, "atom_that_it_replaces": 2.11, "nearest_neighbours": [{"element": "O", "count": 6, "mean_charge": -1.37, "in_the_perfect_crystal": -1.4}]}, "−3": {"guest": 0.2, "atom_that_it_replaces": 2.11, "nearest_neighbours": [{"element": "O", "count": 3, "mean_charge": -1.37, "in_the_perfect_crystal": -1.4}]}}}, "second_code": {"method": "Our DFT code repeated the stable states in r²SCAN as single points on VASP's structures and spins, with its own PAW files and its own energies of the elements. It then searched each for a lower electronic state, with the spin free and the atoms held. The structures, the band edges, any change in a larger supercell and any hydrogen-like estimate are taken from the first calculation, so those aren't checked.", "levels_above_valence_band": {"(+1/−1)": {"VASP_eV": 2.02, "dft_eV": 2.06, "difference_as_percent_of_the_gap": 0.8}, "(−1/−2)": {"VASP_eV": 4.49, "dft_eV": 4.48, "difference_as_percent_of_the_gap": -0.3}, "(−2/−3)": {"VASP_eV": 4.6, "dft_eV": 4.57, "difference_as_percent_of_the_gap": -0.5}}, "formation_energy_from_the_elements_in_mid_gap": {"VASP_eV": 6.58, "dft_eV": 6.54, "difference_as_percent": -0.5}, "search_by_charge": {"+1": "It found no state more than 0.05 eV lower.", "−1": "It found no state more than 0.05 eV lower.", "−2": "It found no state more than 0.05 eV lower.", "−3": "It found no state more than 0.05 eV lower."}}, "g0w0": {"method": "Our DFT code ran G₀W₀ from r²SCAN, without spin–orbit coupling, on the host's own cell, with a k-mesh of 2×2×2, and on the defect's closed shells, with the supercell's 80 sites and one k-point. A closed shell's quasiparticle gives the level with the atoms held, and our own code corrects that for the cell's size, taking its charge as a point. VASP's energy of the relaxation that follows is added where an electron leaves, and subtracted where one arrives. A level that takes several electrons at once is the mean of its steps. These levels weren't converged in the cell's size or checked against measurements, and a d or f level can depend strongly on the functional from which G₀W₀ starts.", "host's_gap_eV": 5.26, "levels": {"(+1/−1)": {"r²SCAN's_level_as_percent_of_HSE06's_gap": 41, "G₀W₀'s_level_above_its_valence_band_eV": 2.1, "as_percent_of_its_gap": 40, "steps": [{"from_charge": 1, "to_charge": 0, "G₀W₀'s_level_with_the_atoms_held_eV": 3.71, "r²SCAN's_relaxation_energy_eV": 1.26, "change_in_a_larger_supercell_eV": -0.01}, {"from_charge": -1, "to_charge": 0, "G₀W₀'s_level_with_the_atoms_held_eV": 0.9, "r²SCAN's_relaxation_energy_eV": 0.85}]}, "(−1/−2)": {"r²SCAN's_level_as_percent_of_HSE06's_gap": 91, "G₀W₀'s_level_above_its_valence_band_eV": 4.91, "as_percent_of_its_gap": 93, "steps": [{"from_charge": -1, "to_charge": -2, "G₀W₀'s_level_with_the_atoms_held_eV": 5.63, "r²SCAN's_relaxation_energy_eV": 0.7, "change_in_a_larger_supercell_eV": -0.02}]}, "(−2/−3)": {"r²SCAN's_level_as_percent_of_HSE06's_gap": 93, "G₀W₀'s_level_above_its_valence_band_eV": 4.85, "as_percent_of_its_gap": 92, "steps": [{"from_charge": -3, "to_charge": -2, "G₀W₀'s_level_with_the_atoms_held_eV": 4.01, "r²SCAN's_relaxation_energy_eV": 0.9, "change_in_a_larger_supercell_eV": -0.06}]}}}}, "HSE06": {"method": {"name": "HSE06 supercell at one k-point, with the atoms relaxed from where r²SCAN left them after a search in PBEsol, and corrected for its size, with r²SCAN's changes of energy in a larger supercell of 160 atoms", "program": "Our DFT code, after the semilocal runs in VASP 6.6.1, with our own scripts for the search, the relaxations and the size correction", "known_error": "As it's run here, 19 levels of single donors were 0.10 eV from measured ones on average, or 32% of their mean depth. It gave no value for 1 more, which may be the harder ones. The tests of the method as it's run here weren't blind: the calculation, and our rules for which values count, were refined after results on those cases had been seen, though nothing was fitted to them. With an earlier build of VASP, no larger supercell and the atoms held, a blind test missed our pass mark on 20 donors, whose depths were 0.13 eV from measured ones on average (59% of the mean depth)."}, "values": {"host_band_gap_eV": 4.94, "stable_charges": [1, -1, -2, -3], "transition_levels": [{"charges": "+1/-1", "above_valence_band_eV": 2.03, "below_conduction_band_eV": 2.92}, {"charges": "-1/-2", "above_valence_band_eV": 4.54, "below_conduction_band_eV": 0.4}, {"charges": "-2/-3", "above_valence_band_eV": 4.6, "below_conduction_band_eV": 0.34}]}}, "DD-RSH-CAM": {"method": {"name": "DD-RSH-CAM supercell at one k-point, with the atoms relaxed from where r²SCAN left them after a search in PBEsol, and corrected for its size, with r²SCAN's changes of energy in a larger supercell of 160 atoms", "program": "Our DFT code, after the semilocal runs in VASP 6.6.1, with our own scripts for the search, the relaxations and the size correction", "known_error": "As it's run here, 20 levels of single donors were 0.15 eV from measured ones on average, or 50% of their mean depth, and mostly too deep. The tests of the method as it's run here weren't blind: the calculation, and our rules for which values count, were refined after results on those cases had been seen, though nothing was fitted to them. With an earlier build of VASP, no larger supercell and the atoms held, a blind test missed our pass mark on 17 donors, whose depths were 0.19 eV from measured ones on average (79% of the mean depth)."}, "values": {"host_band_gap_eV": 6.22, "stable_charges": [1, -1, -2, -3], "transition_levels": [{"charges": "+1/-1", "above_valence_band_eV": 3.0, "below_conduction_band_eV": 3.21}, {"charges": "-1/-2", "above_valence_band_eV": 5.41, "below_conduction_band_eV": 0.81}, {"charges": "-2/-3", "above_valence_band_eV": 5.48, "below_conduction_band_eV": 0.74}]}}}, "agreement": "The functionals r²SCAN, HSE06 and DD-RSH-CAM agree that this defect can turn positive (a donor level) or negative (an acceptor level), and that it is stable at a charge of +1, −1, −2 and −3. A level counts here however deep it is, and needn't dope the crystal. Of the levels that can be compared, (+1/−1) differs most: r²SCAN, HSE06 and DD-RSH-CAM put it 41%, 41% and 48% of the way up their gaps, and differ by 7% of the gap. These results aren't independent: the hybrids start from r²SCAN's structures and spins, or from each other's, and try no other charge, and r²SCAN takes HSE06's band edges.", "formation_energy_from_the_elements_in_mid_gap": {"about": "The guest comes from its element at 0 K, and any atom that it replaces returns to its own, so no compound limits their chemical potentials. The Fermi level is in the middle of HSE06's gap, and each method has its own lowest charge there. The elements have r²SCAN's structures and magnetic orders in each method, but for weak moments and moves worth under 0.05 eV, and any change that r²SCAN found in a larger supercell is added in each. Unless it's noted otherwise, the r²SCAN and rev-vdW-DF2 values are VASP's, shifted by our DFT code's difference from it on single points in r²SCAN. The HSE06 value comes from the same code and supercells as its levels, with no dispersion forces. The rev-vdW-DF2 value comes from single points in VASP on r²SCAN's structures and spins, at each charge within 0.5 eV of the lowest in r²SCAN. HSE06's and rev-vdW-DF2's formation energies haven't been checked against measurements. HSE06's value rests on elemental La, and a hybrid is poorly suited to a metal with partly filled d bands.", "r²SCAN": {"program": "VASP, shifted towards our DFT code", "charge": -1, "energy_eV": 6.54}, "HSE06": {"program": "our DFT code", "charge": -1, "energy_eV": 6.71, "by_charge_with_fermi_level_at_valence_band_top_eV": {"+1": 5.13, "−1": 9.18, "−2": 13.72, "−3": 18.33}}, "rev-vdW-DF2": {"program": "VASP, shifted towards our DFT code", "charge": -1, "energy_eV": 6.06}, "agreement": {"on_the_sign": "they agree", "spread_eV": 0.65, "spread_as_percent_of_the_mean_size": 10}}, "explaining_quantities": {"about": "These are for the first supercell, and the charges that came out stable, except those whose energy is only an estimate. Each functional relaxes from the last one's structure, and stops once it's predicted to gain under 8 meV more (16 in r²SCAN, after its first step), so distances may be a few hundredths of an Å off its own minimum, or still the last one's. One k-point can split bonds that should be equal, by as much as 6% for a soft centre in a narrow gap, and so a splitting of that size doesn't show a real distortion. A guest's move off its site may be false too. Orbitals are Kohn–Sham ones at the supercell's one k-point, which misses the band edges, and count from that functional's own valence-band top with no correction for the cell's charge, so they aren't transition levels. The nearest atoms needn't all be bonded.", "host_band_edges_on_r²SCAN's_structure_with_the_mean_potentials_aligned": {"r²SCAN": {"valence_band_top_eV": 0.0, "conduction_band_bottom_eV": 3.9}, "HSE06": {"valence_band_top_eV": -0.68, "conduction_band_bottom_eV": 4.25}}, "host_static_permittivity_in_r²SCAN_principal_values": [17.3, 17.3, 17.3], "r²SCAN": {"moments_and_shares": "within VASP's atomic spheres", "nearest_atoms_of_the_replaced_atom_Å": {"O": [2.45, 2.45, 2.45, 2.45, 2.45, 2.45]}, "by_charge": {"+1": {"nearest_atoms_Å": {"O": [2.26, 2.26, 2.26, 2.26, 2.26, 2.26]}, "guest_off_its_site_Å": 0.01, "largest_move_of_a_host_atom_Å": 0.22, "the_cell's_moment_μB": 0, "highest_filled_orbital": {"eV": -0.11, "percent_on_the_guest": 0}, "lowest_empty_orbital": {"eV": 2.42, "percent_on_the_guest": 35}}, "-1": {"no_atom_moved_in_this_functional": true, "nearest_atoms_Å": {"O": [2.56, 2.56, 2.57, 2.61, 2.62, 2.62]}, "guest_off_its_site_Å": 0.02, "largest_move_of_a_host_atom_Å": 0.16, "the_cell's_moment_μB": 0, "highest_filled_orbital": {"eV": 0.62, "percent_on_the_guest": 22}, "lowest_empty_orbital": {"eV": 4.06, "percent_on_the_guest": 23}}, "-2": {"nearest_atoms_Å": {"O": [2.54, 2.55, 2.55, 2.95, 2.95, 2.96]}, "guest_off_its_site_Å": 0.43, "largest_move_of_a_host_atom_Å": 0.32, "the_cell's_moment_μB": 1, "moment_on_the_guest_μB": 0.19, "highest_filled_orbital": {"eV": 2.91, "percent_on_the_guest": 41}, "lowest_empty_orbital": {"eV": 3.95, "percent_on_the_guest": 33}}, "-3": {"nearest_atoms_Å": {"O": [2.54, 2.54, 2.55, 3.37, 3.37, 3.38]}, "guest_off_its_site_Å": 0.75, "largest_move_of_a_host_atom_Å": 0.57, "the_cell's_moment_μB": 0, "highest_filled_orbital": {"eV": 3.15, "percent_on_the_guest": 48}, "lowest_empty_orbital": {"eV": 4.26, "percent_on_the_guest": 1}}}}, "HSE06": {"moments_and_shares": "Hirshfeld's and Voronoi's, in our DFT code", "nearest_atoms_of_the_replaced_atom_Å": {"O": [2.45, 2.45, 2.45, 2.45, 2.45, 2.45]}, "by_charge": {"+1": {"nearest_atoms_Å": {"O": [2.25, 2.25, 2.25, 2.25, 2.25, 2.25]}, "guest_off_its_site_Å": 0.0, "largest_move_of_a_host_atom_Å": 0.23, "the_cell's_moment_μB": 0, "highest_filled_orbital": {"eV": -0.11, "percent_on_the_guest": 0}, "lowest_empty_orbital": {"eV": 3.58, "percent_on_the_guest": 26}}, "-1": {"no_atom_moved_in_this_functional": true, "nearest_atoms_Å": {"O": [2.56, 2.56, 2.57, 2.61, 2.62, 2.62]}, "guest_off_its_site_Å": 0.02, "largest_move_of_a_host_atom_Å": 0.16, "the_cell's_moment_μB": 0, "highest_filled_orbital": {"eV": 0.87, "percent_on_the_guest": 20}, "lowest_empty_orbital": {"eV": 5.1, "percent_on_the_guest": 21}}, "-2": {"nearest_atoms_Å": {"O": [2.54, 2.54, 2.54, 2.97, 2.97, 2.97]}, "guest_off_its_site_Å": 0.44, "largest_move_of_a_host_atom_Å": 0.33, "the_cell's_moment_μB": 1, "moment_on_the_guest_μB": 0.41, "highest_filled_orbital": {"eV": 3.42, "percent_on_the_guest": 41}, "lowest_empty_orbital": {"eV": 4.93, "percent_on_the_guest": 32}}, "-3": {"nearest_atoms_Å": {"O": [2.53, 2.54, 2.54, 3.38, 3.39, 3.39]}, "guest_off_its_site_Å": 0.77, "largest_move_of_a_host_atom_Å": 0.57, "the_cell's_moment_μB": 0, "highest_filled_orbital": {"eV": 3.66, "percent_on_the_guest": 46}, "lowest_empty_orbital": {"eV": 5.33, "percent_on_the_guest": 1}}}}, "DD-RSH-CAM": {"moments_and_shares": "Hirshfeld's and Voronoi's, in our DFT code", "nearest_atoms_of_the_replaced_atom_Å": {"O": [2.45, 2.45, 2.45, 2.45, 2.45, 2.45]}, "by_charge": {"+1": {"nearest_atoms_Å": {"O": [2.22, 2.22, 2.22, 2.22, 2.22, 2.22]}, "guest_off_its_site_Å": 0.01, "largest_move_of_a_host_atom_Å": 0.26, "the_cell's_moment_μB": 0, "highest_filled_orbital": {"eV": -0.07, "percent_on_the_guest": 2}, "lowest_empty_orbital": {"eV": 5.27, "percent_on_the_guest": 24}}, "-1": {"nearest_atoms_Å": {"O": [2.56, 2.56, 2.57, 2.62, 2.62, 2.63]}, "guest_off_its_site_Å": 0.03, "largest_move_of_a_host_atom_Å": 0.16, "the_cell's_moment_μB": 0, "highest_filled_orbital": {"eV": 1.13, "percent_on_the_guest": 23}, "lowest_empty_orbital": {"eV": 6.34, "percent_on_the_guest": 24}}, "-2": {"nearest_atoms_Å": {"O": [2.54, 2.54, 2.54, 2.98, 2.98, 2.98]}, "guest_off_its_site_Å": 0.44, "largest_move_of_a_host_atom_Å": 0.34, "the_cell's_moment_μB": 1, "moment_on_the_guest_μB": 0.42, "highest_filled_orbital": {"eV": 3.87, "percent_on_the_guest": 42}, "lowest_empty_orbital": {"eV": 6.21, "percent_on_the_guest": 32}}, "-3": {"nearest_atoms_Å": {"O": [2.53, 2.53, 2.53, 3.41, 3.41, 3.41]}, "guest_off_its_site_Å": 0.76, "largest_move_of_a_host_atom_Å": 0.6, "the_cell's_moment_μB": 0, "highest_filled_orbital": {"eV": 4.2, "percent_on_the_guest": 47}, "lowest_empty_orbital": {"eV": 6.65, "percent_on_the_guest": 1}}}}}, "structure": {"host": {"relaxed_in": "r²SCAN", "relaxed_by": "our DFT code", "cell": {"a": 11.379}, "sites": [["La", "8a", 0, 0, 0], ["La", "24d", 0.2789, 0, 0.25], ["O", "48e", 0.102, 0.1393, 0.6285]], "starting_structure": "a calculated one from the Materials Project"}, "defect_in_r²SCAN": {"supercell_vectors_Å": [[0.0, 0.0, -11.379], [0.0, 11.379, 0.0], [11.379, 0.0, 0.0]], "the_16_nearest_atoms_from_the_guest_by_charge_Å": {"+1": [["O", 0.99, -1.48, -1.39], ["O", -1.39, 0.99, -1.48], ["O", -1.48, -1.39, 0.99], ["O", 1.39, -0.98, 1.49], ["O", 1.49, 1.4, -0.98], ["O", -0.98, 1.49, 1.39], ["La", 2.49, 0.03, -2.82], ["La", -0.02, 2.83, -2.48], ["La", -2.83, 2.48, 0.03], ["La", 2.83, -2.48, -0.02], ["La", -2.48, -0.02, 2.83], ["La", 0.03, -2.82, 2.49], ["La", -2.83, -3.17, -0.03], ["La", -3.16, -0.03, -2.84], ["La", -0.03, -2.84, -3.16], ["La", 3.17, 0.04, 2.85]], "-1": [["O", 1.51, -1.22, 1.66], ["O", 1.23, -1.65, -1.52], ["O", -1.67, -1.5, 1.23], ["O", -1.26, 1.7, 1.53], ["O", -1.54, 1.27, -1.69], ["O", 1.69, 1.55, -1.26], ["La", -0.02, -2.82, 2.51], ["La", 2.83, -2.5, 0.01], ["La", -2.51, 0.03, 2.83], ["La", 2.51, 0.01, -2.84], ["La", -2.83, 2.53, -0.02], ["La", 0.01, 2.85, -2.51], ["La", -2.85, -3.15, 0.0], ["La", 0.0, -2.82, -3.18], ["La", 3.17, 0.01, 2.84], ["La", -3.18, 0.03, -2.85]], "-2": [["O", 1.48, 1.3, -1.61], ["O", -1.61, 1.48, 1.3], ["O", 1.3, -1.61, 1.48], ["O", 1.15, -2.02, -1.83], ["O", -1.83, 1.15, -2.02], ["O", -2.02, -1.83, 1.15], ["La", 2.61, -2.8, -0.23], ["La", -0.23, 2.61, -2.79], ["La", -2.8, -0.23, 2.61], ["La", 2.88, -0.23, 2.56], ["La", -0.23, 2.56, 2.88], ["La", 2.28, -0.3, -3.1], ["La", 2.56, 2.88, -0.23], ["La", -3.1, 2.28, -0.29], ["La", -0.3, -3.1, 2.28], ["O", 3.89, 1.23, 0.9]], "-3": [["O", 1.35, 1.13, -1.82], ["O", 1.13, -1.83, 1.36], ["O", -1.83, 1.36, 1.14], ["O", 1.1, -2.38, -2.12], ["O", -2.12, 1.1, -2.38], ["O", -2.39, -2.12, 1.1], ["La", 2.35, 2.69, -0.37], ["La", -0.37, 2.36, 2.69], ["La", 2.69, -0.37, 2.35], ["La", 2.43, -2.99, -0.4], ["La", -2.99, -0.39, 2.43], ["La", -0.4, 2.43, -2.99], ["La", -0.51, -3.27, 2.09], ["La", 2.09, -0.51, -3.28], ["La", -3.28, 2.09, -0.5], ["O", 3.77, 1.06, 0.71]]}}}, "notes": {"on all the methods": ["Charges from +1 to −3 were calculated, in a supercell of 80 atoms whose images lie 11.4 Å apart. There, at one mean-value k-point, away from Γ, VASP relaxed 68 defect structures with PBEsol, and then, with r²SCAN, the best at each charge that the defect held. A relaxation stops, often at its first step in the second functional, once it is predicted to gain under 4 meV more in the first or 8 meV in the second (16 after its first step), and that gain is counted. One that runs out of steps may have up to 50 meV left. The size correction (after Kumagai and Oba) uses a static permittivity of 17.3. Of the structures in PBEsol, 28 began from random distortions on the reported site, at charges of +1, 0, −1, −2 and −3, and one of these came to no usable end. Where PBEsol left other forms near the best there, the lowest few were relaxed in r²SCAN too. Last, nine in PBEsol began from the best structure of a nearby charge. That stage found no clearly lower state that is counted. Each of two sites of La had its own search through the charges. The numbers here are for the site La1, on which the defect costs least in r²SCAN, to within 0.05 eV, at a charge of −1.", "Spin–orbit coupling is left out, and could move a level in the 6p shell of Pb by half an eV or more, though hardly one in its 6s shell. Much of the conduction-band bottom lies on La, whose 4f levels r²SCAN misplaces, so the defect's levels are less sure than usual.", "The levels on the other site are only for information, and are from r²SCAN's energies in the first supercell, counted from HSE06's valence-band top. On La2 it costs 0.10 eV more in mid-gap, and has (+1/−1) at 2.02 eV.", "Only the nearest neighbours are listed, so longer bonds may be left out.", "An element's sites are numbered in the order in which the structure lists them.", "Every value leaves out spin–orbit coupling, which in r²SCAN hardly changes the host's gap.", "The host was relaxed with its symmetry kept. On a coarser k-mesh that both codes took, VASP's gap with the supercell's PAW files differs from our DFT code's in HSE06 by +0.018 eV (+0.4%), and in DD-RSH-CAM by −0.001 eV (+0.0%).", "DD-RSH-CAM's share of exact exchange comes from the electronic permittivity in r²SCAN, and wasn't made self-consistent. Fitted to the screening in the random-phase approximation on r²SCAN's bands, its inverse range is 1.35 Å⁻¹.", "The search can still miss a lower structure. In 91 settled defects of a random sample, twelve further random starting structures at each charge that they held lowered the least energy at some Fermi level by over 0.1 eV in 11, in r²SCAN's first supercell. The median of those falls was 0.4 eV (17% of the gap), and the largest 1.9 eV. Counting unstable charges too, 27 of 424 states fell by over 0.1 eV. This record's values include no such further random structures.", "To scale any error here, 0.1 eV is 2% of this crystal's gap in HSE06. The tests and other runs of ours that the methods' notes cite mostly used earlier builds of the programs."], "on r²SCAN": ["Aligned by the mean electrostatic potential, HSE06's valence-band top lies 0.67 eV below r²SCAN's, and its conduction-band bottom 0.35 eV above r²SCAN's, whose gap is 3.90 eV with the supercell's settings. Unless it is said below, a deep level stays put while those edges move, so its depth changes by that edge's shift.", "With r²SCAN, VASP also relaxed the states that are stable or nearly so in a larger supercell, of 160 atoms whose images lie 16.1 Å apart, and corrected them likewise. That changed their energies by +0.01 eV at +1, 0.00 eV at 0, 0.00 eV at −1, −0.02 eV at −2 and −0.08 eV at −3. The results include those changes, while the structures and the relaxation that follows a capture are the first cell's. Any other charge takes the change of the nearest one that was repeated. Counting from the valence-band top, the first cell alone gave (+1/−1) at 2.03 eV; (−1/−2) at 4.51 eV; (−2/−3) at 4.66 eV.", "The level (+1/−1) takes more than one electron at once (negative U), and there the charge 0 lies 0.27 eV higher.", "At a charge of +1, it has 6 O at 2.26 Å, where La had 6 O at 2.45 Å. At a charge of −1, it has 6 O at 2.56 to 2.62 Å, where La had 6 O at 2.45 Å. At a charge of −2, with one unpaired electron and 44% of the atoms' spin on one Pb, it has 6 O at 2.54 to 2.96 Å, where La had 6 O at 2.45 Å, and lies 0.4 Å off the site. At a charge of −3, it has 3 O at 2.54 Å, where La had 6 O at 2.45 Å (of which 3 O are now 3.37 Å away), and lies 0.7 Å off the site.", "At a charge of +1 the defect can capture an electron from the conduction-band bottom, which frees 2.63 eV. The atoms then move, by 2.4 amu^½ Å in mass-weighted distance, and give 1.26 eV to phonons, so the emission peaks at 1.38 eV. Of that relaxation, 0.31 eV is the correction for the cell's size, mostly for the ions' polarisation beyond it. The motion and its forces are only those within the cell. By the forces that set off that motion, the phonons' mean energy is 52 meV, and so the Huang–Rhys factor is 24. That makes the band 0.60 eV wide at half its height in the cold, and 0.69 eV at 300 K. The two states' parabolas cross 0.38 eV up, which is the classical barrier to capture without light. Any error in HSE06's gap passes into these energies. This capture is at the level (+1/0), 2.29 eV above the valence-band top and 2.63 eV below the conduction-band bottom. That isn't among the levels above, since the state at a charge of 0 misses being stable by 0.27 eV where it comes nearest. In that state, with one unpaired electron and 93% of the atoms' spin on one Pb and six O, it has 6 O at 2.45 Å, where La had 6 O at 2.45 Å. Stiff modes rule the phonons' mean energy, so the Huang–Rhys factor is a lower bound. In our tests of an earlier version of this method in GaN, emission peaks were 0.15 to 0.9 eV too low, or 4 to 26% of its gap.", "O₂ is taken as no richer than at 1000 K and 1 bar, and all else is at 0 K. With the Fermi level less than 1.08 eV above the valence-band top, or less than 1.96 eV below the conduction-band bottom, its energy is below zero, so it would form until it had pushed the Fermi level back.", "The level (−2/−3) lies inside r²SCAN's own conduction band, and would leave the gap if it moved with that edge to HSE06's. The charge −2 is stable by only 0.05 eV, which is within this method's error, so it may not be stable at all. HSE06 often makes so wide a gap too narrow, by a few tenths of an eV or, in the widest, by over 2 eV, so levels may lie further from one edge or both than is given, and one just inside the true gap may be missed. The edges' error also passes into the formation energies of charged states, and of those with a shallow or localised carrier.", "The chemical potentials rest on energies at 0 K in r²SCAN, by our DFT code, of the elements, the host and any competing phases, each relaxed within its symmetry and searched for lower magnetic states in small cells. Those phases were picked from lists of known and predicted crystals by earlier calculations and learned potentials' estimates, so one may have been missed. Unmeasured cells that seem to be only the host with a little of the guest weren't counted."], "on HSE06": ["Our DFT code then relaxed the perfect cell and six of the defect's structures in HSE06, on the same lattice. The perfect cell's atoms moved by up to 0.01 Å, which gained 0.01 eV, and the defect's structures were given the same moves beforehand. The valence-band top and the gap of 4.94 eV are HSE06's by our DFT code for the crystal's own cell, whose atoms were relaxed likewise, but on a k-mesh and with its symmetry kept. That widened the gap by 0.02 eV.", "At each structure's end our DFT code searched for a lower electronic state, with the net spin free. The atoms were held in that search, so it can miss a state that is lower only once they have moved. For the states that count it found none more than 0.03 eV lower.", "With r²SCAN, VASP also relaxed the states that are stable or nearly so in a larger supercell, of 160 atoms whose images lie 16.1 Å apart, and corrected them likewise. That changed their energies by +0.01 eV at +1, 0.00 eV at 0, 0.00 eV at −1, −0.02 eV at −2 and −0.08 eV at −3. HSE06 wasn't run in that cell, and its energies at those charges are given the same changes. Any other charge takes the change of the nearest one that was repeated.", "As the Fermi level rises through the gap, the defect's charge goes from +1 to −1, then −2, then −3. (+1/−1) lies 2.03 eV above the valence-band top and 2.92 eV below the conduction-band bottom. It takes more than one electron at once (negative U), and there the charge 0 lies 0.36 eV higher. (−1/−2) lies 4.54 eV above the valence-band top and 0.40 eV below the conduction-band bottom. (−2/−3) lies 4.60 eV above the valence-band top and 0.34 eV below the conduction-band bottom.", "Counting from the valence-band top, the study from r²SCAN's energies, in HSE06's gap of 4.92 eV on r²SCAN's structure, has (+1/−1) at 2.02 eV; (−1/−2) at 4.49 eV; (−2/−3) at 4.60 eV.", "At a charge of +1, it has 6 O at 2.25 Å, where La had 6 O at 2.45 Å. At a charge of −1, it has 6 O at 2.56 to 2.62 Å, where La had 6 O at 2.45 Å. At a charge of −2, with one unpaired electron and 42% of the atoms' spin on one Pb, it has 6 O at 2.54 to 2.97 Å, where La had 6 O at 2.45 Å, and lies 0.4 Å off the site. At a charge of −3, it has 3 O at 2.54 Å, where La had 6 O at 2.45 Å (of which 3 O are now 3.39 Å away), and lies 0.8 Å off the site.", "The defect's own relaxation in HSE06 gained 0.03 eV at +1, 0.01 eV at 0, 0.00 eV at −1, 0.01 eV at −2 and 0.02 eV at −3.", "The following capture's numbers are only for information, and aren't settled, since one of its two states isn't counted as stable. At a charge of +1 the defect can capture an electron from the conduction-band bottom, which frees 2.56 eV. The atoms then move, by 2.4 amu^½ Å in mass-weighted distance, and give 1.40 eV to phonons, so the emission peaks at 1.16 eV. Of that relaxation, 0.32 eV is the correction for the cell's size, mostly for the ions' polarisation beyond it. The motion and its forces are only those within the cell. By the forces that set off that motion, the phonons' mean energy is 53 meV, and so the Huang–Rhys factor is 26. That makes the band 0.64 eV wide at half its height in the cold, and 0.73 eV at 300 K. The two states' parabolas cross 0.24 eV up, which is the classical barrier to capture without light. Any error in HSE06's gap passes into these energies. This capture is at the level (+1/0), 2.38 eV above the valence-band top and 2.56 eV below the conduction-band bottom. That isn't among the levels above, since the state at a charge of 0 misses being stable by 0.36 eV where it comes nearest. In that state, with one unpaired electron and 89% of the atoms' spin on one Pb and six O, it has 6 O at 2.43 Å, where La had 6 O at 2.45 Å.", "The charge −2 is stable by only 0.03 eV, which is within this method's error, so it may not be stable at all. HSE06 often makes so wide a gap too narrow, by a few tenths of an eV or, in the widest, by over 2 eV, so levels may lie further from one edge or both than is given, and one just inside the true gap may be missed."], "on DD-RSH-CAM": ["Our DFT code then relaxed the perfect cell and six of the defect's structures in DD-RSH-CAM, on the same lattice. The perfect cell's atoms moved by up to 0.01 Å, which gained 0.02 eV, and the defect's structures were given the same moves beforehand. The valence-band top and the gap of 6.22 eV are DD-RSH-CAM's by our DFT code for the crystal's own cell, whose atoms were relaxed likewise, but on a k-mesh and with its symmetry kept. That widened the gap by 0.03 eV. DD-RSH-CAM's share of exact exchange falls from 100% at short range to 25% at long range, which is the inverse of the crystal's electronic permittivity, and is half way between at 0.4 Å.", "At each structure's end our DFT code searched for a lower electronic state, with the net spin free. The atoms were held in that search, so it can miss a state that is lower only once they have moved. For the states that count it found none more than 0.03 eV lower.", "With r²SCAN, VASP also relaxed the states that are stable or nearly so in a larger supercell, of 160 atoms whose images lie 16.1 Å apart, and corrected them likewise. That changed their energies by +0.01 eV at +1, 0.00 eV at 0, 0.00 eV at −1, −0.02 eV at −2 and −0.08 eV at −3. DD-RSH-CAM wasn't run in that cell, and its energies at those charges are given the same changes. Any other charge takes the change of the nearest one that was repeated.", "As the Fermi level rises through the gap, the defect's charge goes from +1 to −1, then −2, then −3. (+1/−1) lies 3.00 eV above the valence-band top and 3.21 eV below the conduction-band bottom. It takes more than one electron at once (negative U), and there the charge 0 lies 0.43 eV higher. (−1/−2) lies 5.41 eV above the valence-band top and 0.81 eV below the conduction-band bottom. (−2/−3) lies 5.48 eV above the valence-band top and 0.74 eV below the conduction-band bottom.", "Counting from the valence-band top, the study from r²SCAN's energies, in HSE06's gap of 4.9 eV, has (+1/−1) at 2.02 eV; (−1/−2) at 4.49 eV; (−2/−3) at 4.60 eV. That puts (+1/−1) 2.90 eV, (−1/−2) 0.43 eV and (−2/−3) 0.33 eV below HSE06's conduction-band bottom.", "At a charge of +1, it has 6 O at 2.22 Å, where La had 6 O at 2.45 Å. At a charge of −1, it has 6 O at 2.56 to 2.63 Å, where La had 6 O at 2.45 Å. At a charge of −2, with one unpaired electron and 42% of the atoms' spin on one Pb, it has 6 O at 2.54 to 2.98 Å, where La had 6 O at 2.45 Å, and lies 0.4 Å off the site. At a charge of −3, it has 3 O at 2.53 Å, where La had 6 O at 2.45 Å (of which 3 O are now 3.41 Å away), and lies 0.8 Å off the site.", "The defect's own relaxation in DD-RSH-CAM gained 0.07 eV at +1, 0.02 eV at 0, 0.00 eV at −1, 0.02 eV at −2 and 0.03 eV at −3.", "The following capture's numbers are only for information, and aren't settled, since one of its two states isn't counted as stable. At a charge of 0 the defect can capture a hole from the valence-band top, which frees 3.43 eV. The atoms then move, by 2.5 amu^½ Å in mass-weighted distance, and give 1.57 eV to phonons, so the emission peaks at 1.86 eV. Of that relaxation, 0.34 eV is the correction for the cell's size, mostly for the ions' polarisation beyond it. The motion and its forces are only those within the cell. By the forces that set off that motion, the phonons' mean energy is 48 meV, and so the Huang–Rhys factor is 33. That makes the band 0.65 eV wide at half its height in the cold, and 0.76 eV at 300 K. The two states' parabolas cross 0.55 eV up, which is the classical barrier to capture without light. Any error in DD-RSH-CAM's gap passes into these energies. This capture is at the level (+1/0), 3.43 eV above the valence-band top and 2.78 eV below the conduction-band bottom. That isn't among the levels above, since the state at a charge of 0 misses being stable by 0.43 eV where it comes nearest. In that state, with one unpaired electron and 95% of the atoms' spin on one Pb and six O, it has 6 O at 2.41 Å, where La had 6 O at 2.45 Å.", "The charge −2 is stable by only 0.04 eV, which is within this method's error, so it may not be stable at all. In our tests on oxides of Zn, Cd or main-group metals, DD-RSH-CAM's gap was usually wider than the measured one, in nine of them by 0.7 eV on average. So this gap may be too wide, and levels may lie nearer one edge or both than is given."]}, "run_times": ["HSE06 single point, with a search for lower states, in our DFT code (80 atoms): 20 s on one H100.", "HSE06 relaxation, with a search for lower states, in our DFT code (80 atoms): 20 s on one H100.", "HSE06 band edges of the host in our DFT code (40 atoms): 65 s on 16 vCPUs (Intel Xeon).", "HSE06 relaxation of the host's own cell in our DFT code (40 atoms): 213 s on 8 vCPUs (Intel Xeon).", "HSE06 band edges of the host in our DFT code (40 atoms): 107 s on 8 vCPUs (AMD EPYC).", "HSE06 relaxation, with a search for lower states, in our DFT code, 6 runs (80 atoms): 1,356 to 3,826 s each on 8 vCPUs (AMD EPYC, Intel Xeon).", "DD-RSH-CAM single point, with a search for lower states, in our DFT code, 2 runs (80 atoms): 317 to 868 s each on 8 vCPUs (AMD EPYC).", "DD-RSH-CAM relaxation, with a search for lower states, in our DFT code, 7 runs (80 atoms): 792 to 9,193 s each on 8 vCPUs (AMD EPYC, Intel Xeon).", "DD-RSH-CAM band edges of the host in our DFT code (40 atoms): 56 s on 16 vCPUs (AMD EPYC).", "DD-RSH-CAM relaxation of the host's own cell in our DFT code (40 atoms): 200 s on 8 vCPUs (AMD EPYC).", "DD-RSH-CAM band edges of the host in our DFT code (40 atoms): 292 s on 8 vCPUs (Intel Xeon).", "HSE06 single point, with a search for lower states, in our DFT code (80 atoms): 641 s on 8 vCPUs (Intel Xeon).", "HSE06 single point of a reference in our DFT code, 2 runs (1 to 4 atoms): 18 to 67 s each on 8 vCPUs (AMD EPYC).", "r²SCAN single point, with a search for lower states, in our DFT code, 5 runs (80 atoms): 78 to 315 s each on 8 vCPUs (AMD EPYC, Intel Xeon).", "r²SCAN single point of a reference in our DFT code, 2 runs (1 to 4 atoms): 4 to 5 s each on 8 vCPUs (AMD EPYC).", "G₀W₀ of the host in our DFT code (40 atoms): 53 s on 16 vCPUs (AMD EPYC).", "G₀W₀ of a doped supercell in our DFT code, 3 runs (80 atoms): 352 to 413 s each on 16 vCPUs (Intel Xeon)."]}